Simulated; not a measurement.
{"formula": "Y2TiZnAs2O2", "space_group": "P-4m2", "property": "magnetocrystalline anisotropy and orbital moments", "method": {"name": "r²SCAN with spin–orbit coupling, in the projected form, by second variation, summed by tetrahedra", "program": "dft", "known_error": "On 20 ferromagnetic metals in our tests, given their measured structures and orders, it had the measured easy direction for 16 and the anisotropy constant within a factor of two for 10, but another order can reverse its sign. r²SCAN has no unique form for spins that can tilt. On 60 random magnets with small cells, in the DFT code but with smearing, older PAW data and coarser k-meshes, the spin–orbit part in its multicollinear form, which we trust less, differed from the projected form's by a median of 21%, and had the other sign for 6. In the projected form, second variation came within 10% of self-consistent runs for 56 of the 58 of those that had both."}, "notes": ["These values belong to the calculated collinear order, which may well not be the real one, and another order would have others.", "In the calculated order, spins are opposed in half of the Ti–Ti pairs at 3.94 Å and in all at 5.58 Å. The real crystal's pattern can be another.", "The anisotropy is for 0 K, and includes the dipolar energy. We haven't tested the orbital moments against measurements."], "caution": "The crystal's structure or ground state is in some doubt; see the notes after the results.", "values": {"anisotropy_constant_MJ_per_m3": 0.011, "anisotropy_energy_meV_per_magnetic_atom": 0.0099, "easy_axis": "c", "hard_axis": "a", "direction_is_clear_of_the_k_point_error": false, "orbital_moments_μB": {"spins along c": {"Ti": -0.017}, "spins along b": {"Ti": -0.012}}}, "structure": {"cell": {"a": 3.943, "c": 8.87}, "sites": [["Y", "2g", 0, 0.5, 0.3786], ["Ti", "1a", 0, 0, 0], ["Zn", "1b", 0.5, 0.5, 0], ["As", "2g", 0, 0.5, 0.8185], ["O", "1c", 0.5, 0.5, 0.5], ["O", "1d", 0, 0, 0.5]], "relaxed_in": "r²SCAN", "starting_structure": "a calculated one from the Open Quantum Materials Database"}, "ground_state": {"method": "r²SCAN", "program": "dft", "energy_above_hull_meV_per_atom": 108, "magnetic_order": "antiferromagnetic"}, "notes_on_the_results": {"notes": ["Spin–orbit coupling is added to the collinear state by second variation. In r²SCAN the spin moments within atomic spheres are Ti ±0.42 μB.", "The easiest direction comes out as c. Spins along b cost 0.0099 meV per magnetic atom more, and along a, the hardest, 0.0150. The barrier between the first two is K = 0.0115 MJ/m³, to within about 0.0073 from the k-points and how they are summed. K is too near its error, so which direction is easier isn't settled. The order has less symmetry than the crystal, and this is for the domain whose spins are reversed by the shortest step along b and kept by that along a.", "In meV per magnetic atom, the energy along b less that along c is made of +0.0151 from spin–orbit coupling in second variation with smearing, −0.0060 from removing the smearing and +0.0007 from the dipolar fields between the atoms (without a sample's shape). Half the change in each element's spin–orbit energy is Y +0.0015, Ti +0.0120, Zn +0.0002, As +0.0018, O +0.0000. That splits what two elements cause together equally between them, and would add up to the first part if second order were exact.", "Orbital moments are means over a site's atoms, projected on orthogonalised (Löwdin) atomic orbitals, in second variation, and positive where parallel to the atom's spin.", "The dipolar part is summed over the spin density of the run without spin–orbit coupling. It leaves out each atom's field on itself, taking an atom to be all the points that lie nearest to it.", "In its projected form, r²SCAN sees the spin density only along the direction that is being tested, so a tilt of the spins away from that direction has no exchange field.", "The finest k-mesh has 2,000 points. The directions' energies are summed on it by tetrahedra, which have no smearing but converge more slowly with the k-mesh. The density, the spin and orbital moments and the elements' shares have a Gaussian smearing of 0.1 eV. The PAW data and the cutoff, of 594 eV, are the defaults of the DFT code.", "The remaining notes are on the crystal's structure and ground state.", "Only some starts reach its moments, and DFT often gives such a metal moments that the real one lacks, so this one's may not be real."]}, "run_times": {"this_property": ["r²SCAN single point (16 atoms, 250 k-points, spin-polarised): 77 s on 8 vCPUs (Intel Xeon).", "NumPy and SciPy, dipolar sum over the spin density: 7 s on 8 vCPUs (Intel Xeon).", "r²SCAN single point with force-theorem magnetic anisotropy, continued from the converged state (16 atoms, 250 k-points, 2,000-point k-mesh for the non-self-consistent bands, spin-polarised): 15 min on 8 vCPUs (Intel Xeon).", "Together these used 2.2 vCPU-hours."]}}